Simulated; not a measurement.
{"film": "amorphous InGaZnO₄ (cooled at 270 K/ps)", "defect": "one added H", "method": "Plane-wave PAW DFT in VASP 6.6.1, with the potentials In_d, Ga_d_GW, Zn, O and H, at 450 eV, in a periodic amorphous cell of about 72 metal atoms, made self-consistent at the one k-point (¼, ¼, ¼). Each run begins with a rough one in PBEsol, which in a charged cell gives a BRMIX warning, as it starts from neutral atoms. Every run is a single point at a structure that r²SCAN relaxed in our DFT code, in a cell that a learned potential had quenched. A defect's structure is a minimum from a search about one site. It needn't be the lowest there, nor its charge the stable one. The cell has one defect for about 100 O, and a uniform background cancels any charge. Its O are matched to the perfect film's by the least movement, which also names any vacant site, and a distance from the defect is from the nearest of that site and its H. r²SCAN and LAK are meta-GGAs, and HSE06 is a screened hybrid. A shift is a core electron's binding energy, as XPS sees it, less its element's mean in the perfect cell. An initial-state shift has no hole, and is that of the depth of r²SCAN's 1s level, for the metals too. A shift with the hole comes from the cost in total energy of taking an electron from one atom's O 1s, In 3d, Ga 2p or Zn 2p shell and out of the cell, while the valence electrons relax, without spin, and the atoms and the other core electrons are held. That cost less the 1s level's depth is set against its mean over eight O, or two atoms of that metal, drawn at random from the perfect cell, and the difference is added to the initial-state shift. A defect's cell is aligned with the perfect one on the levels of the half of the atoms that lie furthest from the defect. The atoms described are any hydroxyl's O, the nearest metal to any H on metal and, where electrons are trapped, the nearby metal or pair of metals whose spheres gain most s electrons in r²SCAN. Beside an H, those must also match the metals that hold the electrons in our DFT code. If that leaves no O or no metal, the most changed one is added, which is that within 4 Å whose 1s level the defect moves most, up or down. In, Ga and Zn count as bonded to O within 2.65, 2.35 and 2.5 Å, and to H within 2.45, 2.2 and 2.25, and H to O within 1.3.", "film's_making": "The film is modelled by 8 cubic, periodic and stoichiometric cells of 168 atoms, with no surface and no hydrogen of their own. A learned potential cooled each from a melt, at 270 K/ps from 1,900 to 700 K, at no pressure. r²SCAN relaxed the cells to zero pressure, though a cube keeps a shear stress of about 1 GPa, and aged them: it put a vacancy (neutral, and +2) or a proton at each O, or a hydride beside each metal atom, relaxed, undid that and relaxed again, and kept any form that was over 0.04 eV lower with no O–O or metal–metal bond. A wider search can still find lower ones. A sputtered or ALD film isn't made so, and its structure may differ.", "known_errors": "An initial-state shift can have the wrong sign beside a defect: in our first 450 or so defects, r²SCAN's hole added 0.4 to 1.0 eV at a hydroxyl, and took 0.3 to 1.0 eV from a metal with trapped electrons, 0.2 ± 0.1 from a hydride's metal and 0.1 ± 0.2 from an O beside a vacancy. Beside a charged defect that was alone, with no free carriers, the shifts would be roughly 0.2 eV higher for each positive charge and lower for each negative one, which can be 100% of them, and that isn't added. The few drawn atoms leave the zero of the shifts with a hole unsure by about 0.04 eV, or 8% of a shift of 0.5 eV. In five defects' cells, a cutoff of 600 eV or four k-points moved r²SCAN's shifts by at most 0.01 eV, or 2% of their mean size. Between gases, such shifts were within about 5% of those of PySCF with all electrons, though each metal had only two or three gases. No larger cell was tried, and no second code has repeated a film.", "lab_check": "Against hydroxyls' measured O 1s shifts in eight crystalline hydroxides and oxyhydroxides, r²SCAN's were 14% (0.16 eV) off on average, mostly too small, which passes our bar of 25%. LAK's and HSE06's were 12% off. In amorphous InGaZnO₄, ZnGa₂O₄ and ZnAl₂O₄, seven separations of O 1s from a metal's line, less the same in that metal's own oxide, were 92% (0.23 eV) off in r²SCAN, which misses that bar, though the sources themselves scatter by 0.1 to 0.3 eV. The shifts of metal–metal bonds in GaSe and InSe had the right sign and were 33% too small, but are too few for a test. No shift at a vacancy or a hydride was checked.", "series": "XPS shifts: added H atoms in amorphous InGaZnO₄ (cooled at 270 K/ps)", "cell": {"name": "cell 4, site 79", "atoms_with_no_defect": "In24 Ga24 Zn24 O96", "side_Å": 12.87, "film's_density_g/cm³": 5.75}, "charge": "−1", "hydrogen_is": "H on metal", "atoms_within_4_Å_of_the_defect_or_described_below,_by_their_numbers_in_this_cell,_xyz_in_Å": "H 168: 0.00 0.00 0.00; Ga 27: -0.96 -1.36 -0.02; In 12: 1.15 2.04 -0.05; O 107: 2.37 0.31 -0.58; O 166: 0.34 -2.16 -1.17; O 162: -0.87 2.26 -0.61; O 134: -2.51 -0.17 -0.13; Ga 26: 1.61 -0.92 -1.73; Ga 47: -2.06 1.49 0.63; O 105: -0.86 -1.73 1.79; O 158: 1.63 1.42 1.96; O 74: -1.39 1.08 2.36; O 79: 0.70 0.23 -2.88; Zn 58: -0.95 1.65 -2.43; Ga 29: 0.53 0.85 3.28; Ga 25: -1.95 -0.63 2.95; Ga 36: 3.50 0.20 0.88; O 159: -2.33 -2.89 0.10; Ga 24: 0.41 -2.46 2.99; O 82: -2.31 0.40 -3.14; O 80: -0.24 -0.78 3.90", "about_this_form": ["This form came from a search for H on metal, which usually isn't the lowest at this charge: in r²SCAN a hydroxyl beside a metal–metal bond is often lower."], "atoms": [{"line": "O 1s of atom 159", "is": "the most changed O within 4 Å", "neighbours_(and_how_many_O_each_metal_has)": "Zn at 1.87 Å (4 O), Zn at 1.94 Å (5 O), Zn at 2.01 Å (5 O), Ga at 2.06 Å (4 O)", "from_the_defect_Å": 3.72, "in_the_perfect_film": "Ga at 1.89 Å (4 O), Zn at 1.90 Å (4 O), Zn at 1.94 Å (4 O), Zn at 2.04 Å (5 O)", "moved_from_there_Å": 0.18, "initial-state_shift_in_r²SCAN_eV": -0.18, "of_which_the_change_from_the_perfect_film_eV": -0.65, "shift_with_the_hole_eV": {"r²SCAN": -0.11, "LAK": -0.17, "HSE06": -0.16}}, {"line": "Ga 2p of atom 27", "is": "the nearest metal to an H on metal", "neighbours": "O at 1.85, 1.91, 1.96 and 2.06 Å; H at 1.67 Å; nearest metal Zn at 3.05 Å", "from_the_defect_Å": 1.67, "in_the_perfect_film": "O at 1.80, 1.83, 1.88 and 1.89 Å; nearest metal Zn at 2.94 Å", "moved_from_there_Å": 0.33, "initial-state_shift_in_r²SCAN_eV": -0.39, "of_which_the_change_from_the_perfect_film_eV": -0.42, "shift_with_the_hole_eV": {"r²SCAN": -0.61, "LAK": -0.62, "HSE06": -0.65}}], "other_atoms_within_4_Å": {"columns": "the atom (and its neighbours), its distance from the defect in Å, its initial-state shift in r²SCAN, and the change in that from the perfect film, in eV", "rows": ["In 12 (5 O and 1 H, was 5 O) 2.34 0.43 0.10", "O 107 (InGa2) 2.46 0.13 -0.28", "O 166 (Ga2Zn) 2.48 0.03 -0.45", "O 162 (InGaZn) 2.50 0.18 -0.18", "O 134 (Ga2Zn2) 2.52 -0.15 -0.39", "Ga 26 (4 O) 2.54 -0.01 -0.18", "Ga 47 (4 O) 2.62 -0.22 -0.15", "O 105 (Ga3Zn, was Ga3) 2.63 -0.55 -0.27", "O 158 (InGa2) 2.92 0.01 0.13", "O 74 (InGa3) 2.94 0.28 -0.03", "O 79 (InGaZn2) 2.97 0.14 -0.07", "Zn 58 (4 O) 3.09 0.34 0.01", "Ga 29 (5 O) 3.43 -0.28 0.04", "Ga 25 (5 O) 3.59 0.16 -0.10", "Ga 36 (4 O) 3.61 -0.26 -0.09", "Ga 24 (5 O) 3.89 -0.23 -0.10", "O 82 (GaZn3) 3.92 0.23 -0.01", "O 80 (InGa3) 3.99 0.05 -0.04"]}, "initial-state_shifts_in_r²SCAN_of_the_cell's_96_O": {"mean_change_from_the_perfect_film_of_the_11_within_4_Å_eV": -0.2, "greatest_eV": {"here": 0.68, "at_the_same_sites_in_the_perfect_film": 0.72}, "number_over_+0.8_eV": {"here": 0, "at_the_same_sites_in_the_perfect_film": 0}}, "rough_addition_to_the_shifts_beside_the_defect_if_it_were_alone,_with_no_background_or_free_carriers,_as_a_point_charge_in_the_film's_calculated_static_permittivity_eV": -0.21, "mean_seconds_for_one_hole_on_16_vCPUs,_with_the_last_two_starting_from_r²SCAN's_orbitals": {"the start in PBEsol": 293, "r²SCAN": 536, "LAK": 680, "HSE06": 3027}, "run_times": ["r²SCAN ground state, with core levels and field gradients, in VASP, 2 runs (168 to 169 atoms): 773 to 1,088 s each on 16 vCPUs (Intel Xeon).", "single points with a core hole in r²SCAN, then LAK, then HSE06, in VASP, 2 runs (169 atoms): 4,332 to 4,746 s each on 16 vCPUs (AMD EPYC, Intel Xeon).", "LAK ground state, with core levels and field gradients, in VASP (169 atoms): 1,184 s on 16 vCPUs (AMD EPYC).", "HSE06 ground state, with core levels and field gradients, in VASP (169 atoms): 3,403 s on 16 vCPUs (AMD EPYC)."]}